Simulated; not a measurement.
{"step": "cyclo[C(CH2CH3)(SiH2)CHCHCHCH]* → (EtCp)* + SiH2*", "abbreviations": {"EtCp": "ethylcyclopentadienyl, C7H9"}, "face": "IrSi(011)", "about": "Part of a network of reactions for the thermal atomic layer deposition of IrSi on itself. The slab was cut from the crystal at rev-vdW-DF2's lattice (a = 5.556, b = 3.295, c = 6.265 Å), and is 7.4 Å thick, with its lowest 50% of atoms held and Si outermost. In rev-vdW-DF2 it had the lowest surface energy, by only 1 to 3%, of 38 endings of 9 low-index faces that aren't polar, each in its smallest cell, at chemical potentials midway between those of the film's equilibria with its two neighbouring solids. In rev-vdW-DF2's tests of this slab with Cl, CO and an adatom, a finer k-mesh than the energies' moved an energy of adsorption by up to 0.03 eV (1.6%), and more held layers by 0.07 eV (4.1%), where the percentages are of those energies' mean size.", "method": "Plane-wave PAW DFT in our DFT code. rev-vdW-DF2 made the structures and vibrations, from starts that learned potentials proposed, and r²SCAN+rVV10, optB88-vdW and RPBE are single points on those structures. optB88-vdW is close kin to rev-vdW-DF2, so their agreement shows little, and RPBE has no dispersion, so it binds large fragments too weakly. A star marks what is adsorbed. Each fragment is alone in its cell on a clean face, where a film that grows is crowded and rough. Energies are electronic, with no zero-point energy unless they say so. The slab is Ir48Si48, with its lowest 48 atoms held, in a cell of 1.57 nm² by 27.5 Å, with a dipole correction. Its k-mesh is 2×2 shifted for structures and 2×2 shifted for energies, which are extrapolated from a Gaussian smearing of 0.2 eV. Each energy had a search for lower electronic states. rev-vdW-DF2's also tested for a magnet, and the other methods have spin only where it found one. Wavenumbers are with the slab held still, so by the reduced mass the stretch of a bond to one of its atoms is too low, by up to about half where that atom is much the lighter. Reactants and products are each at their lowest found, and apart, from runs that aren't among those timed here. Atoms count as bonded within 1.22 times the sum of their covalent radii plus 0.1 Å, and hollows of different stacking aren't told apart.", "search": "The learned potential PET-MAD began 18 scans and 40 guesses with the bonds half made, and refined the lowest, which it also tried at 24 other places. Another learned potential climbed from 32 copies of the lowest tops. DFT tried 2 of the lowest paths, and a lower one may exist. Moves between sites and conformers are taken to be faster than the step. One calculator jumped between all these structures, which is the likely cause of any warning on its trajectory's energy.", "known_errors": ["Against 15 barriers of small molecules on Ru, Rh, Ir and NiAl, derived from measurements (three are those of functionals that match molecular beams, one of them RPBE), the mean absolute error was 0.41 eV (46% of the mean size) in rev-vdW-DF2, 0.50 (55%) in r²SCAN+rVV10, 0.35 (39%) in optB88-vdW and 0.16 (18%) in RPBE. On average rev-vdW-DF2 put the 7 from the gas 0.56 eV (77%) too low, the 5 splittings on the surface 0.29 eV (31%) too low and the 3 recombinations 0.28 eV (22%) too high. In rev-vdW-DF2, 29 differences between them of over 0.2 eV (0.87 on average) were 58% off, and 86% had the right sign. So rev-vdW-DF2 missed our pass mark (0.2 eV and 25%, with differences under 50% off and 85% right in sign). RPBE met it. Trends between faces are barely tested. No measured case had a halogen, a precursor or a large ligand, or was on Mo or a silicide.", "A random 162 steps were searched again on PET-MAD alone, about three times as hard and from another seed. In rev-vdW-DF2 its top was over 0.1 eV lower (about 14% of a typical barrier) in 24, and that much higher in 11. Only 10 of the lower ones were converged saddles that lead to the products, and those were at most 0.5 eV lower.", "As a test of the program alone, VASP made r²SCAN+rVV10 single points on the same structures for 1099 steps of smaller fragments without spin. Its barriers differed from our DFT code's by a mean 0.004 eV (0.6% of their mean size), and by at most 0.03."], "outcome": "The top is a saddle that was converged on DFT's forces, with a negative curvature along its mode. DFT relaxations from its two sides gave the structures before and after it. Those could stop at 0.05 eV/Å, so either may be a shelf and no true minimum.", "top_above_the_reactants_eV": {"rev-vdW-DF2": 1.01, "r²SCAN+rVV10": 1.1, "optB88-vdW": 1.04, "RPBE": 1.05, "range": "0.09 eV, 9% of their mean size (0.09 eV without RPBE)"}, "reaction_energy_eV": {"rev-vdW-DF2": 0.09, "r²SCAN+rVV10": 0.06, "optB88-vdW": 0.0, "RPBE": -0.11, "range": "0.20 eV, of values near zero (0.09 eV without RPBE)", "signs": "differ, but only by RPBE's"}, "rates": {"about": "By transition-state theory, at kT/h over the highest in free energy of the top and the two sides, with no tunnelling, diffusion or count of equivalent paths. Where two fragments meet, a constant is per site, and is to be multiplied by both coverages. The adsorbate's atoms vibrate harmonically on a rigid slab, with imaginary modes and those under 50 cm⁻¹ raised to that, which understates the entropy of what is loosely bound.", "°C": [200, 300, 400], "forward": {"rev-vdW-DF2_zero_point_change_to_the_top_eV": -0.03, "rev-vdW-DF2_prefactor_over_the_top_at_300_°C_per_s": "2.2e+13", "log10_rate_constant_per_s": {"rev-vdW-DF2": [2.8, 4.7, 6.1], "r²SCAN+rVV10": [1.9, 4.0, 5.4], "optB88-vdW": [2.5, 4.4, 5.8], "RPBE": [2.4, 4.4, 5.7], "range": [0.9, 0.7, 0.7], "range_without_RPBE": [0.9, 0.7, 0.7]}}, "backward": {"rev-vdW-DF2_zero_point_change_to_the_top_eV": -0.03, "rev-vdW-DF2_prefactor_over_the_top_at_300_°C_per_s": "1.9e+12", "log10_rate_constant_per_s": {"rev-vdW-DF2": [2.7, 4.4, 5.6], "r²SCAN+rVV10": [1.5, 3.4, 4.7], "optB88-vdW": [1.4, 3.3, 4.7], "RPBE": [0.1, 2.3, 3.8], "range": [2.6, 2.1, 1.8], "range_without_RPBE": [1.3, 1.1, 0.9]}}}, "in_rev-vdW-DF2": {"apart": {"cyclo[C(CH2CH3)(SiH2)CHCHCHCH]*": "Si to 2 Ir; H to 1 Ir; C to 1 Si (×2); C to 1 Ir", "(EtCp)*": "C to 1 Si (×2); C to 1 Ir", "SiH2*": "Si to 2 Ir"}, "along_the_path": {"before": {"eV_against_the_top_on_the_structures_mesh": -0.95, "parting_C8–Si9_Å": 1.93, "bonded": "Si to 2 Ir; C to 1 Si (×2); C to 1 Ir (×2)"}, "top": {"eV_against_the_top_on_the_structures_mesh": 0.0, "parting_C8–Si9_Å": 2.62, "bonded": "Si to 2 Ir; C to 1 Si (×2); C to 1 Ir (×2)"}, "after": {"eV_against_the_top_on_the_structures_mesh": -0.7, "parting_C8–Si9_Å": 3.38, "bonded": "Si to 2 Ir; C to 1 Si; C to 1 Ir"}}, "at_the_top": {"bonds_to_the_slab_Å": {"Si9–Ir(s)": [2.36, 2.47], "C12–Si(s)": [2.0], "C14–Ir(s)": [2.29], "C16–Ir(s)": [2.43], "C18–Si(s)": [2.06]}, "own_bonds_Å": {"C1–C5": 1.53, "C5–C8": 1.51, "Si9–H10": 1.5, "Si9–H11": 1.5, "C8–C12": 1.48, "C12–C14": 1.51, "C14–C16": 1.41, "C8–C18": 1.48, "C16–C18": 1.49}, "bader_charge_e": -0.24, "bader_charges_e": {"C1": 0.03, "C5": 0.06, "C8": -0.1, "Si9": 1.92, "C12": -0.5, "C14": -0.1, "C16": -0.1, "C18": -0.44}, "work_function_eV": {"clean": 4.95, "with_it": 4.28}, "d_band_centre_of_the_bonded_atoms_when_clean_eV": -2.12, "largest_move_of_a_slab_atom_Å": 0.25, "wavenumbers_cm-1": "306i 70 93 125 132 156 164 214 244 269 272 340 357 417 503 548 564 599 651 663 752 758 774 787 846 887 903 918 924 941 951 1027 1040 1050 1092 1165 1206 1230 1269 1302 1315 1368 1375 1418 1448 1453 2083 2116 2848 2944 2953 3013 3018 3021 3028 3075 3099", "structure_Å": "C1 0.00 0.00 4.25; H2 -0.48 0.38 5.17; H3 -0.14 0.75 3.46; H4 1.08 -0.08 4.45; C5 -0.60 -1.35 3.87; H6 -1.70 -1.31 3.92; H7 -0.31 -2.10 4.63; C8 -0.16 -1.92 2.54; Si9 -2.01 -0.66 1.20; H10 -1.64 0.58 1.95; H11 -2.86 -1.55 2.06; C12 1.18 -1.61 2.00; H13 1.84 -1.02 2.65; C14 1.73 -2.94 1.50; H15 2.80 -3.14 1.48; C16 0.74 -3.93 1.66; H17 0.92 -5.01 1.65; C18 -0.52 -3.30 2.15; H19 -1.17 -3.87 2.83; Ir(s) -1.02 -1.24 -0.86; Ir(s) -3.63 -0.22 -0.61; Si(s) 1.19 -0.83 0.16; Ir(s) 1.03 -3.25 -0.65; Si(s) -1.26 -3.46 0.23"}}, "run_times": ["a search for a fragment's poses with the learned potential PET-MAD (115 atoms): 733 s on 16 vCPUs (AMD EPYC).", "a search for a step's saddles with the learned potential PET-MAD (115 atoms): 1,003 s on 16 vCPUs (Intel Xeon).", "rev-vdW-DF2 search for a saddle and its ends in our DFT code, with the learned potential PET-MAD choosing the steps (115 atoms): 1,207 s on 16 vCPUs (AMD EPYC).", "rev-vdW-DF2 relaxation of a slab in our DFT code (96 atoms): 55 s on 16 vCPUs (AMD EPYC).", "rev-vdW-DF2 single point on a slab in our DFT code, with a search for lower electronic states, 3 runs (96 to 115 atoms): 26 to 388 s each on 16 vCPUs (AMD EPYC).", "r²SCAN+rVV10 single point on a slab in our DFT code, with a search for lower electronic states, 2 runs (96 to 115 atoms): 161 to 385 s each on 16 vCPUs (AMD EPYC).", "optB88-vdW single point on a slab in our DFT code, with a search for lower electronic states, 2 runs (96 to 115 atoms): 31 to 66 s each on 16 vCPUs (AMD EPYC).", "RPBE single point on a slab in our DFT code, with a search for lower electronic states, 2 runs (96 to 115 atoms): 26 to 50 s each on 16 vCPUs (AMD EPYC, Intel Xeon).", "searches for saddles and their ends with a learned potential, and not DFT (115 atoms): 26 s on one shared H100.", "rev-vdW-DF2 force constants of an adsorbate by finite differences in our DFT code, 4 runs (115 atoms): 656 to 971 s each on 16 vCPUs (AMD EPYC)."]}